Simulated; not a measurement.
{"series": "A free film of ZrO2 with faces that come from the fluorite cube's {100}, 6 layers of cations thick, at its crystal's own lattice, with 1 × (NH3 taken up) on each face of the cell", "what_changes": "the phase and its face", "about": "These values are gathered from the members' own records, and the series may have further members that aren't given here. A pair of members is compared in the methods that have both. The methods disagree on it if two put it in opposite orders, each by more than any stated margin, and it's otherwise too close to tell if one is within that margin. Signs are counted likewise. A percentage is null where the mean size is within the margin. Agreement between methods doesn't show that they're right.", "quantities": [{"quantity": "the mean surface energy of its two faces, against free NH3 at 0 K, in J/m²", "methods_and_checks": ["Single points, in VASP unless another code is named, on r²SCAN+rVV10 structures that the learned potential PET-MAD searched, at 0 K with static nuclei. One-shot HSE06 is HSE06's energy and levels on r²SCAN+rVV10's orbitals, without self-consistency. r²SCAN+rVV10's adsorption energies of water, with no vibrations, against 10 heats measured on oxides' powders: 39% off on average (our mark is 25%), and 10 are too large in size; the changes between them are 59% off (mark 50%), and 26 of 33 go the right way. This missed our marks. r²SCAN+rVV10's adsorption energies of water and ammonia, with no vibrations, against 6 from thermal desorption off single faces of TiO2 and MgO: 24% off on average (our mark is 25%), and 5 are too large in size; the changes between them are 40% off (mark 50%), and 6 of 6 go the right way. This met our marks. r²SCAN+rVV10's surface energies with water, against 7 measured on powders: 62% off on average (our mark is 25%), and 0 are too large in size; the changes between them are 92% off (mark 50%), and 13 of 17 go the right way. This missed our marks. A search with twice the effort, from another seed, found a lower form, by over 0.02 J/m², in 3 of 34 films with an ending or moved ions that keep their phase. The largest gain was 0.09 J/m², or 8% of their mean surface energy. The records give the forms so found, but a film with no such start may have missed as much."], "members": [{"member": "antipolar orthorhombic (Pbca), (100)", "note": "The bare film that its change counts from is only metastable, 0.33 J/m² over one that has left the phase, in r²SCAN+rVV10.", "r²SCAN+rVV10": 1.167, "r²SCAN": 1.028, "PBEsol": 0.875, "LDA": 0.88, "one-shot HSE06": 0.986, "HSE06": 0.981}, {"member": "monoclinic (P2₁/c), (001)", "r²SCAN+rVV10": 0.923, "r²SCAN": 0.807, "PBEsol": 0.708, "LDA": 0.67, "one-shot HSE06": 0.782, "HSE06": 0.779}, {"member": "monoclinic (P2₁/c), (010)", "r²SCAN+rVV10": 0.987, "r²SCAN": 0.877, "PBEsol": 0.795, "LDA": 0.801, "one-shot HSE06": 0.886, "HSE06": 0.882}, {"member": "monoclinic (P2₁/c), (100)", "r²SCAN+rVV10": 1.019, "r²SCAN": 0.894, "PBEsol": 0.762, "LDA": 0.776, "one-shot HSE06": 0.866, "HSE06": 0.862}, {"member": "polar orthorhombic (Pca2₁), (001)", "note": "It has left its phase, as it was cut, and its middle fits the monoclinic (P2₁/c) crystal."}, {"member": "polar orthorhombic (Pca2₁), (010)", "note": "The bare film that its change counts from is only metastable, 0.37 J/m² over one that has left the phase, in r²SCAN+rVV10.", "r²SCAN+rVV10": 1.143, "r²SCAN": 1.013, "PBEsol": 0.859, "LDA": 0.862, "one-shot HSE06": 0.981, "HSE06": 0.977}, {"member": "polar orthorhombic (Pca2₁), (100)", "note": "A film that we count as having left this phase is 0.08 J/m² lower in r²SCAN+rVV10. The bare film that its change counts from is only metastable, 0.03 J/m² over one that has left the phase, in r²SCAN+rVV10.", "r²SCAN+rVV10": 0.977, "r²SCAN": 0.853, "PBEsol": 0.729, "LDA": 0.671, "one-shot HSE06": 0.817, "HSE06": 0.814}, {"member": "tetragonal (P4₂/nmc), (001)", "note": "It has left its phase, as it was cut. The bare film that its change counts from is only metastable, 0.03 J/m² over one that has left the phase, in r²SCAN+rVV10."}, {"member": "tetragonal (P4₂/nmc), (110)", "note": "A film that we count as having left this phase is 0.62 J/m² lower in r²SCAN+rVV10. Any faces with which it leaves its phase are passed over, so its faces needn't be those that it has at other thicknesses. The bare film that its change counts from is only metastable, 0.54 J/m² over one that has left the phase, in r²SCAN+rVV10.", "r²SCAN+rVV10": 1.397, "r²SCAN": 1.266, "PBEsol": 1.154, "LDA": 1.132, "one-shot HSE06": 1.23, "HSE06": 1.226}], "agreement": {"margin": 0.02, "all methods": {"on_each_member's_sign": {"agree": 7, "disagree": 0}, "on_each_pair's_order": {"agree": 17, "disagree": 1, "too_close_to_tell": 3}}, "r²SCAN against r²SCAN+rVV10": {"on_each_member's_sign": {"agree": 7, "disagree": 0}, "on_each_pair's_order": {"agree": 18, "disagree": 0, "too_close_to_tell": 3}, "mean_difference": -0.125, "mean_absolute_difference_as_percent_of_the_mean_size": 11.5, "mean_absolute_difference_in_changes_between_members_as_percent_of_their_mean_size": 6.3}, "PBEsol against r²SCAN+rVV10": {"on_each_member's_sign": {"agree": 7, "disagree": 0}, "on_each_pair's_order": {"agree": 18, "disagree": 1, "too_close_to_tell": 2}, "mean_difference": -0.247, "mean_absolute_difference_as_percent_of_the_mean_size": 22.7, "mean_absolute_difference_in_changes_between_members_as_percent_of_their_mean_size": 23.1}, "LDA against r²SCAN+rVV10": {"on_each_member's_sign": {"agree": 7, "disagree": 0}, "on_each_pair's_order": {"agree": 17, "disagree": 1, "too_close_to_tell": 3}, "mean_difference": -0.26, "mean_absolute_difference_as_percent_of_the_mean_size": 23.9, "mean_absolute_difference_in_changes_between_members_as_percent_of_their_mean_size": 24.3}, "one-shot HSE06 against r²SCAN+rVV10": {"on_each_member's_sign": {"agree": 7, "disagree": 0}, "on_each_pair's_order": {"agree": 18, "disagree": 0, "too_close_to_tell": 3}, "mean_difference": -0.152, "mean_absolute_difference_as_percent_of_the_mean_size": 14.0, "mean_absolute_difference_in_changes_between_members_as_percent_of_their_mean_size": 15.4}, "HSE06 against r²SCAN+rVV10": {"on_each_member's_sign": {"agree": 7, "disagree": 0}, "on_each_pair's_order": {"agree": 18, "disagree": 0, "too_close_to_tell": 3}, "mean_difference": -0.156, "mean_absolute_difference_as_percent_of_the_mean_size": 14.3, "mean_absolute_difference_in_changes_between_members_as_percent_of_their_mean_size": 15.6}}}, {"quantity": "the film's energy over the compound's usual crystal, against free NH3 at 0 K, in meV per cation", "methods_and_checks": ["Single points, in VASP unless another code is named, on r²SCAN+rVV10 structures that the learned potential PET-MAD searched, at 0 K with static nuclei. One-shot HSE06 is HSE06's energy and levels on r²SCAN+rVV10's orbitals, without self-consistency. r²SCAN+rVV10's adsorption energies of water, with no vibrations, against 10 heats measured on oxides' powders: 39% off on average (our mark is 25%), and 10 are too large in size; the changes between them are 59% off (mark 50%), and 26 of 33 go the right way. This missed our marks. r²SCAN+rVV10's adsorption energies of water and ammonia, with no vibrations, against 6 from thermal desorption off single faces of TiO2 and MgO: 24% off on average (our mark is 25%), and 5 are too large in size; the changes between them are 40% off (mark 50%), and 6 of 6 go the right way. This met our marks. r²SCAN+rVV10's surface energies with water, against 7 measured on powders: 62% off on average (our mark is 25%), and 0 are too large in size; the changes between them are 92% off (mark 50%), and 13 of 17 go the right way. This missed our marks. A search with twice the effort, from another seed, found a lower form, by over 0.02 J/m², in 3 of 34 films with an ending or moved ions that keep their phase. The largest gain was 0.09 J/m², or 8% of their mean surface energy. The records give the forms so found, but a film with no such start may have missed as much."], "members": [{"member": "antipolar orthorhombic (Pbca), (100)", "note": "The bare film that its change counts from is only metastable, 0.33 J/m² over one that has left the phase, in r²SCAN+rVV10.", "r²SCAN+rVV10": 345.9, "r²SCAN": 326.0, "PBEsol": 284.7, "LDA": 271.5, "one-shot HSE06": 329.1, "HSE06": 328.2}, {"member": "monoclinic (P2₁/c), (001)", "r²SCAN+rVV10": 257.7, "r²SCAN": 225.3, "PBEsol": 197.8, "LDA": 187.1, "one-shot HSE06": 218.5, "HSE06": 217.6}, {"member": "monoclinic (P2₁/c), (010)", "r²SCAN+rVV10": 275.2, "r²SCAN": 244.6, "PBEsol": 221.6, "LDA": 223.3, "one-shot HSE06": 246.9, "HSE06": 245.9}, {"member": "monoclinic (P2₁/c), (100)", "r²SCAN+rVV10": 293.6, "r²SCAN": 257.6, "PBEsol": 219.5, "LDA": 223.5, "one-shot HSE06": 249.5, "HSE06": 248.3}, {"member": "polar orthorhombic (Pca2₁), (001)", "note": "It has left its phase, as it was cut, and its middle fits the monoclinic (P2₁/c) crystal.", "r²SCAN+rVV10": 292.5, "r²SCAN": 256.5, "PBEsol": 234.5, "LDA": 235.7, "one-shot HSE06": 247.8, "HSE06": 247.1}, {"member": "polar orthorhombic (Pca2₁), (010)", "note": "The bare film that its change counts from is only metastable, 0.37 J/m² over one that has left the phase, in r²SCAN+rVV10.", "r²SCAN+rVV10": 353.6, "r²SCAN": 332.5, "PBEsol": 292.0, "LDA": 280.6, "one-shot HSE06": 336.1, "HSE06": 335.0}, {"member": "polar orthorhombic (Pca2₁), (100)", "note": "A film that we count as having left this phase is 0.08 J/m² lower in r²SCAN+rVV10. The bare film that its change counts from is only metastable, 0.03 J/m² over one that has left the phase, in r²SCAN+rVV10.", "r²SCAN+rVV10": 296.5, "r²SCAN": 278.2, "PBEsol": 247.4, "LDA": 219.8, "one-shot HSE06": 281.0, "HSE06": 280.5}, {"member": "tetragonal (P4₂/nmc), (001)", "note": "It has left its phase, as it was cut. The bare film that its change counts from is only metastable, 0.03 J/m² over one that has left the phase, in r²SCAN+rVV10.", "r²SCAN+rVV10": 271.8, "r²SCAN": 237.6, "PBEsol": 214.4, "LDA": 212.2, "one-shot HSE06": 225.4, "HSE06": 225.1}, {"member": "tetragonal (P4₂/nmc), (110)", "note": "A film that we count as having left this phase is 0.62 J/m² lower in r²SCAN+rVV10. Any faces with which it leaves its phase are passed over, so its faces needn't be those that it has at other thicknesses. The bare film that its change counts from is only metastable, 0.54 J/m² over one that has left the phase, in r²SCAN+rVV10.", "r²SCAN+rVV10": 445.3, "r²SCAN": 428.2, "PBEsol": 396.2, "LDA": 366.2, "one-shot HSE06": 435.1, "HSE06": 432.8}], "agreement": {"margin": 3.0, "all methods": {"on_each_member's_sign": {"agree": 9, "disagree": 0}, "on_each_pair's_order": {"agree": 30, "disagree": 3, "too_close_to_tell": 3}}, "r²SCAN against r²SCAN+rVV10": {"on_each_member's_sign": {"agree": 9, "disagree": 0}, "on_each_pair's_order": {"agree": 34, "disagree": 0, "too_close_to_tell": 2}, "mean_difference": -27.3, "mean_absolute_difference_as_percent_of_the_mean_size": 8.7, "mean_absolute_difference_in_changes_between_members_as_percent_of_their_mean_size": 14.8}, "PBEsol against r²SCAN+rVV10": {"on_each_member's_sign": {"agree": 9, "disagree": 0}, "on_each_pair's_order": {"agree": 33, "disagree": 0, "too_close_to_tell": 3}, "mean_difference": -58.2, "mean_absolute_difference_as_percent_of_the_mean_size": 18.5, "mean_absolute_difference_in_changes_between_members_as_percent_of_their_mean_size": 13.6}, "LDA against r²SCAN+rVV10": {"on_each_member's_sign": {"agree": 9, "disagree": 0}, "on_each_pair's_order": {"agree": 31, "disagree": 2, "too_close_to_tell": 3}, "mean_difference": -68.0, "mean_absolute_difference_as_percent_of_the_mean_size": 21.6, "mean_absolute_difference_in_changes_between_members_as_percent_of_their_mean_size": 17.6}, "one-shot HSE06 against r²SCAN+rVV10": {"on_each_member's_sign": {"agree": 9, "disagree": 0}, "on_each_pair's_order": {"agree": 32, "disagree": 0, "too_close_to_tell": 4}, "mean_difference": -29.2, "mean_absolute_difference_as_percent_of_the_mean_size": 9.3, "mean_absolute_difference_in_changes_between_members_as_percent_of_their_mean_size": 27.1}, "HSE06 against r²SCAN+rVV10": {"on_each_member's_sign": {"agree": 9, "disagree": 0}, "on_each_pair's_order": {"agree": 32, "disagree": 0, "too_close_to_tell": 4}, "mean_difference": -30.2, "mean_absolute_difference_as_percent_of_the_mean_size": 9.6, "mean_absolute_difference_in_changes_between_members_as_percent_of_their_mean_size": 26.4}}}, {"quantity": "the film's gap, in eV", "methods_and_checks": ["Single points, in VASP unless another code is named, on r²SCAN+rVV10 structures that the learned potential PET-MAD searched, at 0 K with static nuclei. One-shot HSE06 is HSE06's energy and levels on r²SCAN+rVV10's orbitals, without self-consistency. The crystals' ionisation energies in HSE06, one-shot or self-consistent, against 9 from photoemission on oxides and GaN: 7% off on average (our mark is 10%), and 3 are too large in size; the changes between them are 71% off (mark 50%), and 24 of 27 go the right way. This missed our marks. A search with twice the effort, from another seed, found a lower form, by over 0.02 J/m², in 3 of 34 films with an ending or moved ions that keep their phase. The largest gain was 0.09 J/m², or 8% of their mean surface energy. The records give the forms so found, but a film with no such start may have missed as much. With hydrogen on the faces, the levels depend on which of several nearly tied arrangements is lowest. In 33 of our first 94 watered films with several forms, those within 0.1 eV of each other differed by over 0.5 eV in the vacuum's step, and by up to 1.9 eV, or 30% of an ionisation energy. One-shot gaps are wider than self-consistent ones by 10% in TiO2, 32% in CeO2, and within 5% of them in our other compounds that had both."], "members": [{"member": "antipolar orthorhombic (Pbca), (100)", "note": "The bare film that its change counts from is only metastable, 0.33 J/m² over one that has left the phase, in r²SCAN+rVV10.", "r²SCAN+rVV10": 4.18, "one-shot HSE06": 5.38, "HSE06": 5.27}, {"member": "monoclinic (P2₁/c), (001)", "r²SCAN+rVV10": 3.7, "one-shot HSE06": 4.85, "HSE06": 4.76}, {"member": "monoclinic (P2₁/c), (010)", "r²SCAN+rVV10": 4.03, "one-shot HSE06": 5.24, "HSE06": 5.15}, {"member": "monoclinic (P2₁/c), (100)", "r²SCAN+rVV10": 3.9, "one-shot HSE06": 5.07, "HSE06": 4.96}, {"member": "polar orthorhombic (Pca2₁), (001)", "note": "It has left its phase, as it was cut, and its middle fits the monoclinic (P2₁/c) crystal.", "r²SCAN+rVV10": 4.04, "one-shot HSE06": 5.22, "HSE06": 5.12}, {"member": "polar orthorhombic (Pca2₁), (010)", "note": "The bare film that its change counts from is only metastable, 0.37 J/m² over one that has left the phase, in r²SCAN+rVV10.", "r²SCAN+rVV10": 4.24, "one-shot HSE06": 5.44, "HSE06": 5.34}, {"member": "polar orthorhombic (Pca2₁), (100)", "note": "A film that we count as having left this phase is 0.08 J/m² lower in r²SCAN+rVV10. The bare film that its change counts from is only metastable, 0.03 J/m² over one that has left the phase, in r²SCAN+rVV10.", "r²SCAN+rVV10": 3.8, "one-shot HSE06": 4.94, "HSE06": 4.85}, {"member": "tetragonal (P4₂/nmc), (001)", "note": "It has left its phase, as it was cut. The bare film that its change counts from is only metastable, 0.03 J/m² over one that has left the phase, in r²SCAN+rVV10.", "r²SCAN+rVV10": 4.52, "one-shot HSE06": 5.62, "HSE06": 5.45}, {"member": "tetragonal (P4₂/nmc), (110)", "note": "A film that we count as having left this phase is 0.62 J/m² lower in r²SCAN+rVV10. Any faces with which it leaves its phase are passed over, so its faces needn't be those that it has at other thicknesses. The bare film that its change counts from is only metastable, 0.54 J/m² over one that has left the phase, in r²SCAN+rVV10.", "r²SCAN+rVV10": 4.13, "one-shot HSE06": 5.34, "HSE06": 5.24}], "agreement": {"margin": 0.05, "all methods": {"on_each_member's_sign": {"agree": 9, "disagree": 0}, "on_each_pair's_order": {"agree": 34, "disagree": 0, "too_close_to_tell": 2}}, "one-shot HSE06 against r²SCAN+rVV10": {"on_each_member's_sign": {"agree": 9, "disagree": 0}, "on_each_pair's_order": {"agree": 34, "disagree": 0, "too_close_to_tell": 2}, "mean_difference": 1.17, "mean_absolute_difference_as_percent_of_the_mean_size": 28.9, "mean_absolute_difference_in_changes_between_members_as_percent_of_their_mean_size": 14.8}, "HSE06 against r²SCAN+rVV10": {"on_each_member's_sign": {"agree": 9, "disagree": 0}, "on_each_pair's_order": {"agree": 34, "disagree": 0, "too_close_to_tell": 2}, "mean_difference": 1.07, "mean_absolute_difference_as_percent_of_the_mean_size": 26.3, "mean_absolute_difference_in_changes_between_members_as_percent_of_their_mean_size": 20.0}}}, {"quantity": "the crystal's ionisation energy through the film's faces, as their mean, in eV", "methods_and_checks": ["Single points, in VASP unless another code is named, on r²SCAN+rVV10 structures that the learned potential PET-MAD searched, at 0 K with static nuclei. One-shot HSE06 is HSE06's energy and levels on r²SCAN+rVV10's orbitals, without self-consistency. The crystals' ionisation energies in HSE06, one-shot or self-consistent, against 9 from photoemission on oxides and GaN: 7% off on average (our mark is 10%), and 3 are too large in size; the changes between them are 71% off (mark 50%), and 24 of 27 go the right way. This missed our marks. A search with twice the effort, from another seed, found a lower form, by over 0.02 J/m², in 3 of 34 films with an ending or moved ions that keep their phase. The largest gain was 0.09 J/m², or 8% of their mean surface energy. The records give the forms so found, but a film with no such start may have missed as much. With hydrogen on the faces, the levels depend on which of several nearly tied arrangements is lowest. In 33 of our first 94 watered films with several forms, those within 0.1 eV of each other differed by over 0.5 eV in the vacuum's step, and by up to 1.9 eV, or 30% of an ionisation energy. One-shot gaps are wider than self-consistent ones by 10% in TiO2, 32% in CeO2, and within 5% of them in our other compounds that had both."], "members": [{"member": "antipolar orthorhombic (Pbca), (100)", "note": "The bare film that its change counts from is only metastable, 0.33 J/m² over one that has left the phase, in r²SCAN+rVV10.", "r²SCAN+rVV10": 5.77, "one-shot HSE06": 6.52, "HSE06": 6.5}, {"member": "monoclinic (P2₁/c), (001)", "r²SCAN+rVV10": 6.51, "one-shot HSE06": 7.24, "HSE06": 7.22}, {"member": "monoclinic (P2₁/c), (010)", "r²SCAN+rVV10": 5.74, "one-shot HSE06": 6.47, "HSE06": 6.44}, {"member": "monoclinic (P2₁/c), (100)", "r²SCAN+rVV10": 5.83, "one-shot HSE06": 6.57, "HSE06": 6.56}, {"member": "polar orthorhombic (Pca2₁), (001)", "note": "It has left its phase, as it was cut, and its middle fits the monoclinic (P2₁/c) crystal."}, {"member": "polar orthorhombic (Pca2₁), (010)", "note": "The bare film that its change counts from is only metastable, 0.37 J/m² over one that has left the phase, in r²SCAN+rVV10.", "r²SCAN+rVV10": 5.67, "one-shot HSE06": 6.41, "HSE06": 6.38}, {"member": "polar orthorhombic (Pca2₁), (100)", "note": "A film that we count as having left this phase is 0.08 J/m² lower in r²SCAN+rVV10. The bare film that its change counts from is only metastable, 0.03 J/m² over one that has left the phase, in r²SCAN+rVV10.", "r²SCAN+rVV10": 6.69, "one-shot HSE06": 7.44, "HSE06": 7.43}, {"member": "tetragonal (P4₂/nmc), (001)", "note": "It has left its phase, as it was cut. The bare film that its change counts from is only metastable, 0.03 J/m² over one that has left the phase, in r²SCAN+rVV10."}, {"member": "tetragonal (P4₂/nmc), (110)", "note": "A film that we count as having left this phase is 0.62 J/m² lower in r²SCAN+rVV10. Any faces with which it leaves its phase are passed over, so its faces needn't be those that it has at other thicknesses. The bare film that its change counts from is only metastable, 0.54 J/m² over one that has left the phase, in r²SCAN+rVV10.", "r²SCAN+rVV10": 6.7, "one-shot HSE06": 7.42, "HSE06": 7.41}], "agreement": {"margin": 0.05, "all methods": {"on_each_member's_sign": {"agree": 7, "disagree": 0}, "on_each_pair's_order": {"agree": 18, "disagree": 0, "too_close_to_tell": 3}}, "one-shot HSE06 against r²SCAN+rVV10": {"on_each_member's_sign": {"agree": 7, "disagree": 0}, "on_each_pair's_order": {"agree": 18, "disagree": 0, "too_close_to_tell": 3}, "mean_difference": 0.737, "mean_absolute_difference_as_percent_of_the_mean_size": 12.0, "mean_absolute_difference_in_changes_between_members_as_percent_of_their_mean_size": 2.4}, "HSE06 against r²SCAN+rVV10": {"on_each_member's_sign": {"agree": 7, "disagree": 0}, "on_each_pair's_order": {"agree": 19, "disagree": 0, "too_close_to_tell": 2}, "mean_difference": 0.719, "mean_absolute_difference_as_percent_of_the_mean_size": 11.7, "mean_absolute_difference_in_changes_between_members_as_percent_of_their_mean_size": 3.1}}}, {"quantity": "the energy of the change from the bare film, against free NH3 at 0 K, in eV for each (NH3 taken up)", "methods_and_checks": ["Single points, in VASP unless another code is named, on r²SCAN+rVV10 structures that the learned potential PET-MAD searched, at 0 K with static nuclei. One-shot HSE06 is HSE06's energy and levels on r²SCAN+rVV10's orbitals, without self-consistency. r²SCAN+rVV10's adsorption energies of water, with no vibrations, against 10 heats measured on oxides' powders: 39% off on average (our mark is 25%), and 10 are too large in size; the changes between them are 59% off (mark 50%), and 26 of 33 go the right way. This missed our marks. r²SCAN+rVV10's adsorption energies of water and ammonia, with no vibrations, against 6 from thermal desorption off single faces of TiO2 and MgO: 24% off on average (our mark is 25%), and 5 are too large in size; the changes between them are 40% off (mark 50%), and 6 of 6 go the right way. This met our marks. r²SCAN+rVV10's surface energies with water, against 7 measured on powders: 62% off on average (our mark is 25%), and 0 are too large in size; the changes between them are 92% off (mark 50%), and 13 of 17 go the right way. This missed our marks. A search with twice the effort, from another seed, found a lower form, by over 0.02 J/m², in 3 of 34 films with an ending or moved ions that keep their phase. The largest gain was 0.09 J/m², or 8% of their mean surface energy. The records give the forms so found, but a film with no such start may have missed as much."], "members": [{"member": "antipolar orthorhombic (Pbca), (100)", "note": "The bare film that its change counts from is only metastable, 0.33 J/m² over one that has left the phase, in r²SCAN+rVV10.", "r²SCAN+rVV10": -1.588, "r²SCAN": -1.42, "PBEsol": -1.421, "LDA": -1.785, "one-shot HSE06": -1.284, "HSE06": -1.288}, {"member": "monoclinic (P2₁/c), (001)", "r²SCAN+rVV10": -1.512, "r²SCAN": -1.295, "PBEsol": -1.405, "LDA": -1.959, "one-shot HSE06": -1.162, "HSE06": -1.168}, {"member": "monoclinic (P2₁/c), (010)", "r²SCAN+rVV10": -1.029, "r²SCAN": -0.854, "PBEsol": -0.897, "LDA": -1.303, "one-shot HSE06": -0.685, "HSE06": -0.693}, {"member": "monoclinic (P2₁/c), (100)", "r²SCAN+rVV10": -1.61, "r²SCAN": -1.446, "PBEsol": -1.443, "LDA": -1.801, "one-shot HSE06": -1.315, "HSE06": -1.318}, {"member": "polar orthorhombic (Pca2₁), (010)", "note": "The bare film that its change counts from is only metastable, 0.37 J/m² over one that has left the phase, in r²SCAN+rVV10.", "r²SCAN+rVV10": -1.59, "r²SCAN": -1.421, "PBEsol": -1.422, "LDA": -1.786, "one-shot HSE06": -1.283, "HSE06": -1.287}, {"member": "polar orthorhombic (Pca2₁), (100)", "note": "A film that we count as having left this phase is 0.08 J/m² lower in r²SCAN+rVV10. The bare film that its change counts from is only metastable, 0.03 J/m² over one that has left the phase, in r²SCAN+rVV10.", "r²SCAN+rVV10": -1.267, "r²SCAN": -1.048, "PBEsol": -1.17, "LDA": -1.712, "one-shot HSE06": -0.893, "HSE06": -0.899}, {"member": "tetragonal (P4₂/nmc), (001)", "note": "It has left its phase, as it was cut. The bare film that its change counts from is only metastable, 0.03 J/m² over one that has left the phase, in r²SCAN+rVV10.", "r²SCAN+rVV10": -1.394, "r²SCAN": -1.286, "PBEsol": -1.37, "LDA": -1.74, "one-shot HSE06": -1.275, "HSE06": -1.275}, {"member": "tetragonal (P4₂/nmc), (110)", "note": "A film that we count as having left this phase is 0.62 J/m² lower in r²SCAN+rVV10. Any faces with which it leaves its phase are passed over, so its faces needn't be those that it has at other thicknesses. The bare film that its change counts from is only metastable, 0.54 J/m² over one that has left the phase, in r²SCAN+rVV10.", "r²SCAN+rVV10": -1.222, "r²SCAN": -1.004, "PBEsol": -1.107, "LDA": -1.685, "one-shot HSE06": -0.916, "HSE06": -0.922}], "agreement": {"margin": 0.03, "all methods": {"on_each_member's_sign": {"agree": 8, "disagree": 0}, "on_each_pair's_order": {"agree": 17, "disagree": 4, "too_close_to_tell": 7}}, "r²SCAN against r²SCAN+rVV10": {"on_each_member's_sign": {"agree": 8, "disagree": 0}, "on_each_pair's_order": {"agree": 24, "disagree": 0, "too_close_to_tell": 4}, "mean_difference": 0.18, "mean_absolute_difference_as_percent_of_the_mean_size": 12.8, "mean_absolute_difference_in_changes_between_members_as_percent_of_their_mean_size": 17.2}, "PBEsol against r²SCAN+rVV10": {"on_each_member's_sign": {"agree": 8, "disagree": 0}, "on_each_pair's_order": {"agree": 23, "disagree": 0, "too_close_to_tell": 5}, "mean_difference": 0.122, "mean_absolute_difference_as_percent_of_the_mean_size": 8.7, "mean_absolute_difference_in_changes_between_members_as_percent_of_their_mean_size": 22.3}, "LDA against r²SCAN+rVV10": {"on_each_member's_sign": {"agree": 8, "disagree": 0}, "on_each_pair's_order": {"agree": 20, "disagree": 3, "too_close_to_tell": 5}, "mean_difference": -0.32, "mean_absolute_difference_as_percent_of_the_mean_size": 22.8, "mean_absolute_difference_in_changes_between_members_as_percent_of_their_mean_size": 56.9}, "one-shot HSE06 against r²SCAN+rVV10": {"on_each_member's_sign": {"agree": 8, "disagree": 0}, "on_each_pair's_order": {"agree": 21, "disagree": 1, "too_close_to_tell": 6}, "mean_difference": 0.3, "mean_absolute_difference_as_percent_of_the_mean_size": 21.4, "mean_absolute_difference_in_changes_between_members_as_percent_of_their_mean_size": 31.2}, "HSE06 against r²SCAN+rVV10": {"on_each_member's_sign": {"agree": 8, "disagree": 0}, "on_each_pair's_order": {"agree": 21, "disagree": 1, "too_close_to_tell": 6}, "mean_difference": 0.295, "mean_absolute_difference_as_percent_of_the_mean_size": 21.1, "mean_absolute_difference_in_changes_between_members_as_percent_of_their_mean_size": 30.3}}}, {"quantity": "the mean surface stress, in N/m", "methods_and_checks": ["Single points, in VASP unless another code is named, on r²SCAN+rVV10 structures that the learned potential PET-MAD searched, at 0 K with static nuclei. One-shot HSE06 is HSE06's energy and levels on r²SCAN+rVV10's orbitals, without self-consistency. It hasn't been checked against measurements. A search with twice the effort, from another seed, found a lower form, by over 0.02 J/m², in 3 of 34 films with an ending or moved ions that keep their phase. The largest gain was 0.09 J/m², or 8% of their mean surface energy. The records give the forms so found, but a film with no such start may have missed as much."], "members": [{"member": "antipolar orthorhombic (Pbca), (100)", "note": "The bare film that its change counts from is only metastable, 0.33 J/m² over one that has left the phase, in r²SCAN+rVV10.", "r²SCAN+rVV10": -0.97}, {"member": "monoclinic (P2₁/c), (001)", "r²SCAN+rVV10": 0.21}, {"member": "monoclinic (P2₁/c), (010)", "r²SCAN+rVV10": 1.86}, {"member": "monoclinic (P2₁/c), (100)", "r²SCAN+rVV10": -0.27}, {"member": "polar orthorhombic (Pca2₁), (001)", "note": "It has left its phase, as it was cut, and its middle fits the monoclinic (P2₁/c) crystal."}, {"member": "polar orthorhombic (Pca2₁), (010)", "note": "The bare film that its change counts from is only metastable, 0.37 J/m² over one that has left the phase, in r²SCAN+rVV10.", "r²SCAN+rVV10": -0.61}, {"member": "polar orthorhombic (Pca2₁), (100)", "note": "A film that we count as having left this phase is 0.08 J/m² lower in r²SCAN+rVV10. The bare film that its change counts from is only metastable, 0.03 J/m² over one that has left the phase, in r²SCAN+rVV10.", "r²SCAN+rVV10": -1.25}, {"member": "tetragonal (P4₂/nmc), (001)", "note": "It has left its phase, as it was cut. The bare film that its change counts from is only metastable, 0.03 J/m² over one that has left the phase, in r²SCAN+rVV10."}, {"member": "tetragonal (P4₂/nmc), (110)", "note": "A film that we count as having left this phase is 0.62 J/m² lower in r²SCAN+rVV10. Any faces with which it leaves its phase are passed over, so its faces needn't be those that it has at other thicknesses. The bare film that its change counts from is only metastable, 0.54 J/m² over one that has left the phase, in r²SCAN+rVV10.", "r²SCAN+rVV10": -0.14}]}, {"quantity": "the polar shift in the film's middle, as a percentage of the crystal's", "methods_and_checks": ["Single points, in VASP unless another code is named, on r²SCAN+rVV10 structures that the learned potential PET-MAD searched, at 0 K with static nuclei. One-shot HSE06 is HSE06's energy and levels on r²SCAN+rVV10's orbitals, without self-consistency. It hasn't been checked against measurements. A search with twice the effort, from another seed, found a lower form, by over 0.02 J/m², in 3 of 34 films with an ending or moved ions that keep their phase. The largest gain was 0.09 J/m², or 8% of their mean surface energy. The records give the forms so found, but a film with no such start may have missed as much. With hydrogen on the faces, the levels depend on which of several nearly tied arrangements is lowest. In 33 of our first 94 watered films with several forms, those within 0.1 eV of each other differed by over 0.5 eV in the vacuum's step, and by up to 1.9 eV, or 30% of an ionisation energy."], "members": [{"member": "polar orthorhombic (Pca2₁), (001)", "note": "It has left its phase, as it was cut, and its middle fits the monoclinic (P2₁/c) crystal."}, {"member": "polar orthorhombic (Pca2₁), (010)", "note": "The bare film that its change counts from is only metastable, 0.37 J/m² over one that has left the phase, in r²SCAN+rVV10.", "r²SCAN+rVV10": 105.0}, {"member": "polar orthorhombic (Pca2₁), (100)", "note": "A film that we count as having left this phase is 0.08 J/m² lower in r²SCAN+rVV10. The bare film that its change counts from is only metastable, 0.03 J/m² over one that has left the phase, in r²SCAN+rVV10.", "r²SCAN+rVV10": 96.0}]}]}